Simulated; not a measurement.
{"material": "amorphous SiO₂/largely crystalline HfO₂ with an oxide layer of W, at 10.9×10¹⁴ cations/cm²", "family": "thinner and thicker dipole layers between amorphous silica and largely crystalline hafnia", "design": {"dopant": "W", "codopant": null, "share": 50, "cations": 12}, "added_cations_1e14_per_cm2": {"W": 10.88}, "method": "Learned potentials made this structure. NEP89 quenched the two films, and PET-MAD relaxed them, and then, with every mass set to 25 u, melted the middle of the stack at 5000 K, held it at 3200 K for 4.5 ps, cooled it to 1400 K in 9 ps and then to 100 K, and relaxed it. r²SCAN at 500 eV (PAW, Γ point, dipole correction) then relaxed it for up to 12 steps, towards 0.12 eV/Å. Atoms tagged 0 stayed where the potentials put them, and those tagged 2 moved as one body. The undoped stacks' and crystalline oxides' values were calculated beforehand in the DFT code, with the same PAW files. A threshold shift is the vacuum step of a blank, which is the same stack with a layer of HfO₂, less this stack's. Each film's order is measured by the strongest Bragg peak of its outermost 12 cations, which is 1 in a perfect crystal. With only that many atoms, even a glass has a sizeable peak by chance. They are mostly atoms that are held during the melt, so either film can be less ordered nearer the layer. A cell counts only if a chain of bonds to oxygen joins the silica to the hafnia. By our own rule, a bond is within 1.25 times the sum of two covalent radii, or 3.1 Å for Ag, Cd, Hg, Tl, Pb, Bi and Po. This test wasn't applied to the blank's cells, or to those of the check against measurements. The blank's layer has as many cations as this one. What HSE06 adds to the blank is taken from a blank with eight.", "check_against_measurements": "At this dose the method failed its check. With La, Al and Y, mean shifts from the blank were 0.37 V off, where predicting no shift gives 0.29, though the three came out in the measured order. From the stack with no layer, which wasn't the check's zero, they were 0.20 V off. The measured values were interpolated or scaled from other doses, and the other elements and quantities are unchecked at this one. No measured shift was compared for W.", "limits": "There is no silicon channel, gate metal or fixed charge, and the layer was put at the interface by hand. The potentials have no explicit long-range electrostatics. PET-MAD's energies favour large dipoles more than r²SCAN's do, so it probably exaggerates differences between layers. The slab's free faces can set its gap. The melt's height is fixed by an assumed volume for each oxide, which the added thickness mostly repeats.", "zero_of_the_shifts": "The blank only adds HfO₂ to HfO₂, which should shift nothing, yet its vacuum step lies 0.41 ± 0.05 V from that of the stack with no layer, for an unknown cause. So the zero of these shifts is unsure by about that much, and those from the blank were mostly more negative than the measured ones. This layer's mean shift is negative from the blank and positive from the stack with no layer, so the calculation doesn't show which way it moves a threshold.", "threshold_shift_of_all_cells_V": {"mean": -0.392, "standard_error": 0.086, "cells": 108, "mean_from_the_stack_with_no_layer": 0.01}, "r2SCAN": {"vacuum_step_hafnia_less_silica_eV": -1.565, "slab_gap_eV": 2.316, "highest_filled_state_shares": {"O": 0.97, "Si": 0.01, "Hf": 0.0, "W": 0.02}, "lowest_empty_state_shares": {"O": 0.39, "Si": 0.0, "Hf": 0.04, "W": 0.58}, "threshold_shift_V": 0.04, "largest_force_left_eV_per_angstrom": 1.108, "dopants": {"W": {"effective_coordination_number": 4.4, "oxygen_bond_angstrom": 1.827, "share_of_its_oxygens_on_Si": 0.08, "share_of_its_oxygens_on_Hf": 0.58}}, "strongest_Bragg_peak_of_the_outermost": {"Hf": 1.0, "Si": 0.59}, "fewest_bonds_to_cut_to_part_the_films": 4, "Si_O_Si_bridges": 46, "oxygens_on_one_Si": 4, "O_O_bonds": 0}, "structure_from_the_learned_potentials": {"cell_angstrom": [10.5, 10.5, 33.0], "elements": "O O Si Si O O O O O Si O O O Si Si Si O O Si O Si O O Si O Si O Si O O O O O O O Si Si O Si O Si Si Si O O O Si Si O Si O O O O Si O O Si O O O O O O Si O O O O O Si O Hf O O O O Hf Hf Hf O O O O O Hf O Hf O Hf O O O O Hf Hf O O Hf O O O Hf Hf Hf O O O O Hf O O Hf O O Hf Hf O O O O O O O O Hf O Hf O O O O Hf O O O Hf Hf O Hf O O Hf O O W O W O O O O O W O O W O O O O W O O O O O O O O O O O O O O O O W W O W W W O O O O O O W W", "tags": "010111000101001111101011001110110110000000100001010000011011101101010011221212221111212121112222121211121222112221121122122111121112122122211212111111111111111111111111111111111111111111111111", "positions_angstrom": [[4.548, 9.423, 6.348], [9.835, 3.486, 9.412], [1.286, 8.733, 8.957], [0.617, 2.566, 9.82], [4.739, 3.331, 10.553], [3.473, 1.108, 10.834], [8.358, 1.677, 8.518], [8.595, 7.397, 7.812], [8.01, 4.345, 7.623], [4.201, 6.632, 10.314], [7.079, 8.586, 5.858], [0.346, 1.503, 11.009], [4.397, 6.359, 8.735], [4.321, 5.8, 7.238], [5.467, 8.608, 12.191], [3.404, 0.463, 12.314], [8.798, 8.591, 10.048], [9.095, 1.224, 14.57], [9.359, 5.813, 11.763], [0.946, 1.65, 8.5], [9.355, 7.288, 9.241], [2.76, 8.645, 8.27], [5.902, 1.22, 9.735], [4.677, 4.296, 11.849], [8.089, 6.135, 5.632], [7.242, 4.876, 6.279], [7.064, 8.946, 12.015], [4.441, 1.944, 9.832], [4.631, 9.956, 12.508], [6.336, 0.711, 5.376], [4.727, 8.091, 10.811], [2.636, 6.252, 10.643], [6.229, 2.314, 7.416], [5.233, 7.651, 13.484], [3.106, 4.387, 12.314], [0.662, 1.818, 6.889], [0.393, 9.435, 6.282], [3.767, 2.085, 8.35], [6.037, 2.273, 5.818], [2.039, 2.406, 6.314], [8.977, 3.139, 8.087], [6.831, 1.205, 8.416], [0.6, 10.475, 11.493], [0.237, 0.528, 5.983], [6.647, 10.227, 7.795], [4.456, 2.57, 5.677], [3.451, 2.866, 6.933], [8.646, 8.706, 11.665], [1.895, 8.942, 5.84], [1.914, 4.922, 11.306], [9.952, 2.892, 6.804], [6.951, 3.549, 5.306], [3.434, 4.455, 7.215], [9.718, 8.455, 5.689], [8.378, 7.651, 6.224], [5.159, 5.702, 11.218], [1.73, 3.669, 10.251], [3.227, 8.516, 6.696], [9.704, 9.889, 12.079], [0.424, 5.29, 11.866], [1.854, 10.476, 12.561], [3.613, 6.975, 6.368], [5.763, 3.953, 12.98], [0.564, 5.087, 17.633], [6.135, 9.835, 6.298], [9.002, 5.991, 10.155], [0.512, 7.299, 9.134], [9.465, 5.913, 14.518], [0.296, 9.447, 7.895], [5.799, 5.492, 6.672], [7.14, 4.58, 13.625], [1.252, 9.554, 10.322], [1.446, 0.145, 26.164], [5.281, 8.9, 25.685], [7.098, 3.953, 20.703], [0.078, 0.149, 27.637], [4.051, 6.992, 23.821], [9.283, 1.895, 27.264], [1.446, 7.146, 26.163], [9.283, 8.894, 27.267], [9.106, 7.084, 23.674], [1.054, 1.703, 21.97], [10.472, 3.814, 21.828], [7.404, 7.007, 20.24], [5.326, 7.148, 27.643], [2.442, 7.262, 22.501], [8.138, 0.145, 27.692], [2.087, 3.583, 21.952], [2.558, 1.895, 25.88], [5.333, 3.063, 20.271], [3.304, 2.211, 22.982], [9.359, 3.182, 19.362], [0.079, 7.148, 27.637], [8.138, 3.646, 27.691], [4.03, 8.894, 27.268], [6.695, 7.146, 26.169], [1.91, 4.783, 20.099], [0.031, 5.401, 25.68], [10.178, 1.99, 23.533], [7.806, 1.896, 25.881], [9.825, 1.355, 17.104], [6.43, 0.122, 24.022], [2.262, 8.296, 16.747], [1.446, 3.646, 26.163], [2.424, 0.336, 22.434], [8.137, 7.145, 27.694], [5.326, 0.147, 27.641], [7.807, 5.396, 25.88], [8.33, 10.049, 17.875], [5.134, 1.716, 23.585], [7.809, 8.895, 25.881], [5.327, 3.647, 27.643], [4.03, 5.395, 27.269], [9.57, 10.478, 20.093], [9.061, 3.619, 23.939], [4.031, 1.894, 27.27], [3.15, 1.397, 18.758], [5.954, 3.776, 23.991], [0.032, 8.9, 25.68], [5.28, 5.4, 25.686], [4.076, 8.591, 21.886], [0.078, 3.647, 27.635], [2.886, 3.646, 27.691], [1.378, 9.004, 22.198], [3.921, 4.732, 22.546], [8.135, 10.349, 21.51], [2.911, 6.532, 17.849], [6.695, 0.144, 26.169], [3.965, 10.442, 23.699], [9.188, 0.088, 23.324], [5.147, 7.967, 19.413], [2.886, 0.145, 27.692], [10.363, 8.923, 23.562], [0.031, 1.9, 25.678], [2.559, 8.896, 25.877], [1.124, 0.17, 24.083], [9.282, 5.395, 27.265], [6.694, 3.646, 26.169], [5.28, 1.901, 25.685], [10.235, 5.186, 23.552], [7.728, 5.255, 18.226], [2.885, 7.145, 27.69], [5.297, 8.912, 23.568], [2.558, 5.396, 25.879], [5.812, 1.878, 21.764], [6.452, 6.242, 18.771], [7.261, 1.808, 16.951], [8.658, 2.35, 15.763], [1.199, 1.109, 18.905], [3.361, 0.091, 20.524], [1.185, 3.578, 24.01], [6.175, 5.89, 22.078], [1.47, 5.568, 22.4], [0.227, 5.403, 15.564], [5.207, 5.054, 19.315], [5.656, 9.868, 17.353], [7.845, 7.124, 22.198], [9.123, 8.48, 21.731], [3.355, 2.736, 20.394], [8.634, 1.921, 21.761], [6.762, 5.882, 14.524], [2.546, 1.001, 15.166], [9.184, 7.333, 12.333], [6.775, 8.79, 22.147], [3.573, 1.422, 13.648], [0.949, 7.091, 15.995], [6.852, 0.08, 19.95], [9.771, 3.738, 16.032], [3.086, 9.498, 18.361], [5.968, 6.833, 17.056], [1.226, 2.052, 15.179], [2.903, 3.418, 17.9], [4.187, 5.491, 15.179], [0.52, 9.199, 17.79], [8.236, 4.829, 12.432], [1.464, 4.746, 14.6], [3.437, 1.237, 16.694], [5.294, 1.768, 18.786], [2.16, 4.97, 18.374], [10.212, 0.148, 18.382], [1.917, 9.837, 15.4], [5.224, 5.449, 23.534], [5.231, 6.812, 15.22], [6.748, 0.409, 18.127], [8.789, 5.518, 21.834], [6.58, 7.084, 24.002], [2.468, 7.476, 20.327], [4.002, 8.097, 15.779], [7.57, 3.414, 14.679], [1.186, 7.324, 24.099], [3.673, 8.726, 19.963], [8.841, 3.545, 20.936]]}, "structure_after_r2SCAN": {"cell_angstrom": [10.5, 10.5, 33.0], "elements": "O O Si Si O O O O O Si O O O Si Si Si O O Si O Si O O Si O Si O Si O O O O O O O Si Si O Si O Si Si Si O O O Si Si O Si O O O O Si O O Si O O O O O O Si O O O O O Si O Hf O O O O Hf Hf Hf O O O O O Hf O Hf O Hf O O O O Hf Hf O O Hf O O O Hf Hf Hf O O O O Hf O O Hf O O Hf Hf O O O O O O O O Hf O Hf O O O O Hf O O O Hf Hf O Hf O O Hf O O W O W O O O O O W O O W O O O O W O O O O O O O O O O O O O O O O W W O W W W O O O O O O W W", "tags": "010111000101001111101011001110110110000000100001010000011011101101010011221212221111212121112222121211121222112221121122122111121112122122211212111111111111111111111111111111111111111111111111", "positions_angstrom": [[4.548, 9.423, 6.348], [9.846, 3.481, 9.415], [1.286, 8.733, 8.957], [0.652, 2.584, 9.813], [4.759, 3.298, 10.574], [3.493, 1.049, 10.789], [8.358, 1.677, 8.518], [8.595, 7.397, 7.812], [8.01, 4.345, 7.623], [4.248, 6.64, 10.31], [7.079, 8.586, 5.858], [0.435, 1.532, 11.024], [4.397, 6.359, 8.735], [4.321, 5.8, 7.238], [5.561, 8.671, 12.073], [3.458, 0.468, 12.298], [8.87, 8.652, 10.02], [10.191, 1.918, 14.344], [9.402, 5.854, 11.654], [0.946, 1.65, 8.5], [9.363, 7.326, 9.216], [2.76, 8.645, 8.27], [5.915, 1.214, 9.738], [4.719, 4.287, 11.846], [8.089, 6.135, 5.632], [7.242, 4.876, 6.279], [7.156, 9.003, 11.963], [4.451, 1.926, 9.82], [4.697, 9.964, 12.506], [6.336, 0.711, 5.376], [4.828, 8.109, 10.724], [2.685, 6.288, 10.671], [6.229, 2.314, 7.416], [5.37, 7.608, 13.291], [3.144, 4.382, 12.308], [0.662, 1.818, 6.889], [0.393, 9.435, 6.282], [3.767, 2.085, 8.35], [6.037, 2.273, 5.818], [2.039, 2.406, 6.314], [8.977, 3.139, 8.087], [6.831, 1.205, 8.416], [0.685, 10.507, 11.513], [0.237, 0.528, 5.983], [6.647, 10.227, 7.795], [4.456, 2.57, 5.677], [3.451, 2.866, 6.933], [8.744, 8.761, 11.633], [1.895, 8.942, 5.84], [1.961, 4.934, 11.28], [9.952, 2.892, 6.804], [6.951, 3.549, 5.306], [3.434, 4.455, 7.215], [9.718, 8.455, 5.689], [8.378, 7.651, 6.224], [5.199, 5.688, 11.202], [1.79, 3.681, 10.21], [3.227, 8.516, 6.696], [9.775, 9.939, 12.102], [0.426, 5.266, 11.727], [1.941, 10.482, 12.57], [3.613, 6.975, 6.368], [5.84, 3.949, 12.974], [1.34, 5.474, 17.291], [6.135, 9.835, 6.298], [8.952, 6.02, 10.088], [0.512, 7.299, 9.134], [9.587, 7.012, 14.957], [0.296, 9.447, 7.895], [5.799, 5.492, 6.672], [7.235, 4.568, 13.593], [1.269, 9.556, 10.324], [2.464, 0.936, 26.054], [6.299, 9.69, 25.575], [8.109, 4.621, 20.566], [1.096, 0.94, 27.527], [5.044, 7.818, 23.752], [10.302, 2.686, 27.155], [2.464, 7.936, 26.053], [10.302, 9.684, 27.157], [10.141, 7.925, 23.319], [2.157, 2.474, 21.83], [11.496, 4.487, 21.855], [8.435, 7.802, 19.927], [6.344, 7.939, 27.533], [3.498, 7.953, 22.425], [9.156, 0.936, 27.583], [3.133, 4.359, 21.829], [3.576, 2.686, 25.771], [6.409, 3.594, 20.173], [4.435, 3.014, 22.796], [10.474, 4.058, 19.303], [1.097, 7.939, 27.528], [9.156, 4.437, 27.582], [5.049, 9.685, 27.158], [7.713, 7.936, 26.059], [2.608, 5.269, 19.864], [1.049, 6.192, 25.57], [11.23, 2.832, 23.4], [8.824, 2.686, 25.771], [10.598, 2.086, 16.992], [7.503, 0.886, 23.908], [2.923, 8.936, 16.771], [2.464, 4.436, 26.054], [3.484, 1.083, 22.331], [9.156, 7.935, 27.584], [6.345, 0.938, 27.532], [8.825, 6.187, 25.77], [9.317, 10.555, 17.786], [6.206, 2.482, 23.488], [8.827, 9.686, 25.771], [6.345, 4.438, 27.533], [5.048, 6.186, 27.159], [10.429, 11.562, 19.945], [10.095, 4.468, 23.878], [5.049, 2.685, 27.16], [4.174, 2.102, 18.599], [6.956, 4.572, 23.82], [1.05, 9.69, 25.571], [6.298, 6.191, 25.576], [5.156, 9.335, 21.745], [1.096, 4.438, 27.526], [3.904, 4.437, 27.582], [2.452, 9.738, 22.114], [4.946, 5.703, 22.388], [9.014, 11.307, 21.478], [3.545, 7.125, 17.807], [7.714, 0.935, 26.06], [5.034, 11.22, 23.576], [10.266, 0.851, 23.168], [6.142, 8.478, 19.275], [3.904, 0.936, 27.582], [11.409, 9.701, 23.432], [1.049, 2.691, 25.569], [3.578, 9.686, 25.767], [2.191, 0.958, 23.96], [10.3, 6.186, 27.156], [7.713, 4.437, 26.059], [6.298, 2.692, 25.575], [11.263, 6.019, 23.426], [8.649, 6.152, 17.988], [3.903, 7.936, 27.581], [6.361, 9.635, 23.478], [3.576, 6.186, 25.769], [6.982, 2.383, 21.637], [7.182, 6.901, 18.453], [8.07, 2.169, 16.736], [9.42, 2.85, 15.541], [2.219, 1.794, 18.597], [4.322, 0.761, 20.346], [2.266, 4.37, 23.901], [7.349, 6.738, 22.006], [2.432, 6.339, 22.173], [0.561, 6.293, 15.5], [6.22, 5.595, 19.181], [6.643, 10.211, 17.293], [9.04, 8.018, 21.615], [10.179, 9.41, 21.32], [4.439, 3.456, 20.242], [9.64, 2.784, 21.731], [6.866, 5.87, 14.508], [3.309, 1.678, 15.24], [9.298, 7.369, 12.253], [7.883, 9.519, 22.093], [3.785, 1.62, 13.444], [1.498, 7.82, 16.085], [7.803, 0.59, 19.833], [10.201, 4.448, 15.656], [4.048, 10.005, 18.254], [6.398, 7.129, 16.801], [2.334, 3.044, 15.494], [3.877, 4.05, 17.752], [4.244, 5.86, 15.28], [1.382, 9.849, 17.982], [8.326, 4.931, 12.444], [1.519, 5.917, 14.12], [4.544, 1.768, 16.528], [6.32, 2.315, 18.684], [2.892, 5.489, 18.148], [11.112, 0.91, 18.294], [2.433, 10.673, 15.676], [6.327, 6.312, 23.425], [5.451, 7.021, 15.073], [7.7, 0.844, 17.998], [9.974, 6.325, 21.487], [7.442, 7.876, 24.047], [3.498, 8.142, 20.247], [4.542, 8.576, 15.611], [7.911, 3.445, 14.535], [2.187, 8.032, 23.98], [4.7, 9.373, 19.863], [9.885, 4.414, 20.85]]}, "notes_on_the_results": {"note": "This is one small cell. Its step scatters from cell to cell by 0.6 to 1.2 V, depending on the layer, so only the mean of many is a prediction. A state's shares are as the DFT code divides it among the atoms, and another division would give other shares. In 25 of the 108 cells in the mean, cutting 3 bonds or fewer would part the two films. The other 83 have a mean shift of −0.36 ± 0.10 V."}, "run_times": ["melt and quench of 2 cells with the learned potential PET-MAD, 64 runs (192 atoms): 2,823 to 6,207 s each on 4 vCPUs (AMD EPYC, Intel Xeon).", "r²SCAN relaxation, 128 runs (192 atoms): 179 to 1,510 s each on 16 vCPUs (AMD EPYC, Intel Xeon).", "HSE06 single point, 4 runs (192 atoms): 663 to 1,367 s each on 16 vCPUs (AMD EPYC, Intel Xeon)."]}